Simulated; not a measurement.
{"formula": "BiCrS3", "space_group": "P2_1/m", "property": "relaxed structure and formation energy", "method": {"name": "r²SCAN+rVV10", "program": "dft", "known_error": "On layered crystals in our tests, it missed measured formation enthalpies by 0.08 eV per atom and volumes by 1.9% on average. Its competing phases and elements may have used any of our builds. Put on one zero, their energies agreed within 0.13 meV per atom in nine of ten, but about one magnetic run in fifty ended in another state."}, "notes": ["A learned potential took the relaxation's first steps, and DFT finished it. No distortion of lower symmetry was looked for, except any that an order of spins or orbitals brings, so the crystal may be unstable against one.", "The values with spin–orbit coupling rest on a further run, with no atom moved and the spins started along c. All the others leave it out. In our tests on four compounds of Pb, formation energies lay 0.12 eV per atom below measured enthalpies on average without the coupling, and 0.03 below with it.", "The hull is built from a list of measured and predicted phases of these elements, in the same method. Most of those were relaxed by a learned potential and then loosely by DFT, which in a few left the potential's cell as it was.", "In our tests the cohesive energies of 22 transition metals missed by 0.4 eV per atom on average, and a compound carries its elements' errors in proportion.", "Without spin–orbit coupling, which lowers free atoms of Tl, Pb, Bi and Po, the cohesive energy is too high.", "A label such as S1 counts that element's sites, in the structure's order.", "Without a U, the gap in r²SCAN+rVV10 of a compound with moments on an open d shell can be several times too narrow.", "r²SCAN+rVV10 can choose the wrong magnetic order, or give one to a crystal that really has none."], "caution": "Some of these results are doubtful; see the notes after them.", "values": {"formation_energy_eV_per_atom": -0.659, "energy_above_hull_meV_per_atom": 102, "cohesive_energy_eV_per_atom": 3.76, "band_gap_eV": 0.69, "gap_is_direct": false, "least_direct_gap_eV": 0.72, "density_g_per_cm3": 5.41, "volume_Å3_per_atom": 21.91, "magnetic_order": "ferromagnetic", "kind_of_order_is_decided_in_this_method": false, "net_moment_μB_per_formula_unit": 3.0, "formation_energy_with_spin_orbit_eV_per_atom": -0.606, "band_gap_with_spin_orbit_eV": 0.6, "dimensions_of_bonding": 2, "is_polar": false, "nearest_neighbours_Å": {"Cr–S": 2.43, "Bi–S": 2.61}, "neighbours": {"Bi": "6 S (3 at 2.61 to 2.62 and 3 at 3.02 to 3.06 Å)", "Cr": "6 S at 2.43 to 2.50 Å [CrS₆ octahedron, angles 82 to 98°]", "S1": "1 Cr at 2.50 Å and 2 Bi at 2.62 Å", "S2": "2 Cr at 2.45 Å and 1 Bi at 2.61 Å", "S3": "3 Cr (1 at 2.43 and 2 at 2.47 Å) and 3 Bi (1 at 3.02 and 2 at 3.06 Å)"}, "shortest_distances_of_other_pairs_Å": {"Bi–Bi": 3.68, "Cr–Cr": 3.68, "Bi–Cr": 3.77}, "lowest_mixture_of_other_formulas": [{"formula": "Bi2S3", "space_group": "Pnma", "share_of_atoms": 0.5, "formation_energy_eV_per_atom": -0.454, "structure_is_from": "the Materials Project"}, {"formula": "Cr2S3", "space_group": "R-3", "share_of_atoms": 0.5, "formation_energy_eV_per_atom": -1.059, "structure_is_from": "the Materials Project"}], "energy_above_that_mixture_meV_per_atom": 97}, "structure": {"cell": {"a": 6.624, "b": 3.685, "c": 8.979, "beta": 90.86}, "sites": [["Bi", "2e", 0.0799, 0.25, 0.2031], ["Cr", "2e", 0.4263, 0.25, 0.8293], ["S", "2e", 0.1256, 0.25, 0.6574], ["S", "2e", 0.443, 0.25, 0.321], ["S", "2e", 0.6994, 0.25, 0.0132]], "relaxed_in": "r²SCAN+rVV10", "before_relaxation": {"source": "a calculated one from the Alexandria database", "space_group": "P2_1/m", "cell": {"a": 6.643, "b": 3.718, "c": 9.645, "beta": 90.89}, "sites": [["Bi", "2e", 0.0804, 0.25, 0.1891], ["Cr", "2e", 0.4253, 0.25, 0.8401], ["S", "2e", 0.1252, 0.25, 0.6793], ["S", "2e", 0.4469, 0.25, 0.299], ["S", "2e", 0.6978, 0.25, 0.0125]]}}, "notes_on_the_results": {"notes": ["Through its 6 S, Bi shares edges with 4 Bi and 5 Cr, and corners with 3 Cr. Through its 6 S, Cr shares edges with 5 Bi and 4 Cr, and corners with 3 Bi.", "The strongest bonds, judged by their lengths, form layers, and the shortest contact between those is S–S at 3.71 Å.", "The formation energy is relative to rhombohedral Bi, antiferromagnetic bcc Cr and orthorhombic S₈.", "The crystal lies 102 meV per atom above another structure of this formula, one built by analogy with a form of CrSbS₃, in space group Pnma. That structure has a formation energy of −0.761 eV per atom and 20.6 Å³ per atom, and is listed with 20 atoms in its primitive cell. On its own mesh of k-points, that structure's gap is 1.1 eV in r²SCAN+rVV10 (a full calculation may find another magnetic order, and a gap that differs by about 1 eV).", "The magnetic order is undecided, since the lowest states are too close to rank with confidence.", "The gap depends on the order: in r²SCAN+rVV10 and on the same k-points, another state, with opposed spins and no net moment, has a gap that is 0.09 eV wider.", "The band gap is indirect, from a point near k = (0.35, 0.08, −0.12) to a point near k = (0.32, 0, −0.18). At their nearest, the two edges' k-points lie 0.14 Å⁻¹ apart. Both edges of the gap belong to the majority spin. The least direct gap within one spin lies at a point near k = (0.34, 0, −0.14). Here k is in the reciprocal axes of the conventional cell.", "Spin–orbit coupling changes the gap by at most a third, and on average narrows the direct gaps by under a third of the least one, so the bands are taken not to be inverted by it."]}, "run_times": {"relaxation_and_ground_state": ["The learned potential PET-OMat, first guess at the structure, which DFT may not use (10 atoms): 10 s on 4 vCPUs (AMD EPYC).", "r²SCAN+rVV10 single point, 2 runs (10 atoms): 10 s (96 k-points, light settings) and 12 s (36 k-points, spin-polarised) on 4 vCPUs (AMD EPYC).", "r²SCAN+rVV10 single point, 20 runs (spin-polarised): from 7 s (10 atoms, 100 k-points, light settings) to 17 s (20 atoms, 96 k-points, light settings) on 16 vCPUs (AMD EPYC), summing to 3.4 min.", "r²SCAN+rVV10 relaxation, 7 runs (spin-polarised): from 10 s (10 atoms, 200 k-points, 2 steps) to 26 s (20 atoms, 48 k-points, 10 steps) on 16 vCPUs, summing to 1.8 min.", "r²SCAN+rVV10 single point with band energies, 4 runs (10 atoms, spin-polarised): from 5 s (60 k-points, bands at 20 k-points) to 16 s (200 k-points, bands at 59 k-points) on 16 vCPUs (AMD EPYC), summing to 49 s.", "r²SCAN+rVV10+SOC single point with band energies, 2 runs (10 atoms, 60 k-points): 16 s (bands at 20 k-points) and 21 s (with a search for the band edges over many further k-points) on 16 vCPUs (AMD EPYC).", "Together these used 1.8 vCPU-hours."]}}